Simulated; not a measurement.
{"formula": "Ba2Au2BiSb", "space_group": "P-6m2", "property": "relaxed structure and formation energy", "method": {"name": "r²SCAN+rVV10", "program": "our DFT code", "known_error": "On compounds with a large volume per atom in our tests, it missed measured formation enthalpies by 0.06 eV per atom and volumes by 1.7% on average. Its competing phases and elements may have used one too. Put on one zero, their energies agreed within 0.13 meV per atom in nine of ten, but about one magnetic run in fifty ended in another state."}, "notes": ["A learned potential took the relaxation's first steps, and DFT finished it. No distortion of lower symmetry was looked for, except any that an order of spins or orbitals brings, so the crystal may be unstable against one.", "The hull is built from a list of measured and predicted phases of these elements, in the same method. Most of those were relaxed by a learned potential and then loosely by DFT, which in a few left the potential's cell as it was.", "In our tests the cohesive energies of 22 transition metals missed by 0.4 eV per atom on average, and a compound carries its elements' errors in proportion.", "Without spin–orbit coupling, which lowers free atoms of Tl, Pb, Bi and Po, the cohesive energy is too high.", "A label such as Au1 counts that element's sites, in the structure's order.", "The formation energy is relative to bcc Ba, fcc Au, rhombohedral Bi and rhombohedral Sb.", "Our list of phases has no other structure of this formula, so none was compared."], "caution": "Some of these results are doubtful; see the notes after them.", "structure": {"cell": {"a": 4.844, "c": 9.289}, "sites": [["Ba", "2g", 0, 0, 0.2462], ["Au", "1c", "1/3", "2/3", 0], ["Au", "1f", "2/3", "1/3", 0.5], ["Bi", "1d", "1/3", "2/3", 0.5], ["Sb", "1e", "2/3", "1/3", 0]], "relaxed_in": "r²SCAN+rVV10", "before_relaxation": {"source": "a calculated one from the Open Quantum Materials Database", "space_group": "P-6m2", "cell": {"a": 4.9, "c": 9.409}, "sites": [["Ba", "2g", 0, 0, 0.2465], ["Au", "1c", "1/3", "2/3", 0], ["Au", "1f", "2/3", "1/3", 0.5], ["Bi", "1d", "1/3", "2/3", 0.5], ["Sb", "1e", "2/3", "1/3", 0]]}}, "values": {"formation_energy_eV_per_atom": -0.985, "energy_above_hull_meV_per_atom": 5, "cohesive_energy_eV_per_atom": 3.89, "band_gap_eV": 0.0, "states_at_fermi_level_per_eV_per_atom": 0.04, "unenhanced_sommerfeld_coefficient_mJ_per_K2_per_mol_of_atoms": 0.09, "density_g_per_cm3": 8.79, "volume_Å3_per_atom": 31.47, "magnetic_order": "none", "formation_energy_with_spin_orbit_eV_per_atom": -0.974, "band_gap_with_spin_orbit_eV": 0.0, "states_at_fermi_level_with_spin_orbit_per_eV_per_atom": 0.04, "dimensions_of_bonding": 3, "is_polar": false, "nearest_neighbours_Å": {"Au–Bi": 2.8, "Au–Sb": 2.8, "Ba–Au": 3.61}, "neighbours": {"Ba": "6 Au (3 at 3.61 and 3 at 3.66 Å), 3 Sb at 3.61 Å and 3 Bi at 3.66 Å", "Au1": "3 Sb at 2.80 Å and 6 Ba at 3.61 Å", "Au2": "3 Bi at 2.80 Å and 6 Ba at 3.66 Å", "Bi": "3 Au at 2.80 Å and 6 Ba at 3.66 Å", "Sb": "3 Au at 2.80 Å and 6 Ba at 3.61 Å"}, "lowest_mixture_of_other_formulas": [{"formula": "BaAuBi", "space_group": "P6_3/mmc", "share_of_atoms": 0.5, "formation_energy_eV_per_atom": -0.918}, {"formula": "BaAuSb", "space_group": "P6_3/mmc", "share_of_atoms": 0.5, "formation_energy_eV_per_atom": -1.061, "structure_is_from": "the Materials Project"}], "energy_above_that_mixture_meV_per_atom": 5}, "notes_on_the_results": {"notes": ["The values with spin–orbit coupling rest on a further run, with no atom moved. All the others leave it out. In our tests on six compounds, our DFT code and VASP differed by 0.01 eV per atom on average in the coupling's effect on the formation energy. The coupling's change in the states at the Fermi level is only rough, above all near a band's edge, since its tetrahedra aren't corrected for the bands' curvature. The states vary steeply with energy near the Fermi level, so their average can be far from the density at that level itself.", "The states at the Fermi level are averaged over about 0.1 eV. Its bands overlap so little that this average may be what gives it most of them, so they and the Sommerfeld coefficient are only rough.", "No moments survive from a start with parallel spins.", "It has no gap, as the valence and conduction bands overlap, by at least 0.17 eV.", "With spin–orbit coupling it has no gap, as the valence and conduction bands overlap by at least 0.26 eV. Without it there is none, as they overlap by at least 0.17 eV. The two overlaps come from different k-points, so a change in them needn't all be the coupling's.", "Its bands, in r²SCAN+rVV10, touch or overlap only slightly, and that functional can close a real gap."]}, "run_times": {"relaxation_and_ground_state": ["The learned potential PET-MAD, first guess at the structure, which DFT may not use (6 atoms): 10 s on 4 vCPUs (Intel Xeon).", "Our DFT code, r²SCAN+rVV10 single point, 2 runs (6 atoms): 13 s (75 k-points, spin-polarised) and 14 s (256 k-points) on 4 vCPUs (AMD EPYC).", "Our DFT code, r²SCAN+rVV10 relaxation (6 atoms, 108 k-points, 5 steps): 16 s on 4 vCPUs (AMD EPYC).", "Our DFT code, r²SCAN+rVV10 single point with band energies, 3 runs (6 atoms, 196 k-points): from 15 s (bands at 33 k-points) to 37 s (bands at 85 k-points) on 4 vCPUs (AMD EPYC), summing to 73 s.", "Our DFT code, r²SCAN+rVV10 single point with band energies (6 atoms, 196 k-points, bands at 310 k-points): 14 s on 16 vCPUs (AMD EPYC).", "Our DFT code, r²SCAN+rVV10 single point with density of states (6 atoms, 144 k-points, 1,152-point k-mesh for the density of states): 27 s on 4 vCPUs (AMD EPYC).", "Our DFT code, r²SCAN+rVV10+SOC single point with density of states (6 atoms, 144 k-points, 1,152-point k-mesh for the density of states): 51 s on 16 vCPUs (AMD EPYC).", "Our DFT code, r²SCAN+rVV10+SOC single point with band energies (6 atoms, 144 k-points, bands at 11 k-points): 16 s on 16 vCPUs (AMD EPYC).", "Together these used 32 vCPU-minutes."]}}